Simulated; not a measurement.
{"formula": "Li2ScTiS4", "space_group": "P2/m", "property": "orbital make-up of the electronic states", "method": {"name": "r²SCAN, with Löwdin's projections of the states", "program": "our DFT code", "known_error": "In our tests on 61 crystals, our DFT code and VASP agreed within 0.05 eV on a centre and 1 point on a share nine times in ten, but another choice of orbitals often changes a share by 10 to 60% of itself, and typically moves a centre by 0.1 eV, or by 0.3 for an early metal's d and 0.7 for a metal's p."}, "notes": ["Our DFT code projects the states on free atoms' orbitals, made orthogonal by Löwdin's method, and our own script averages over energy, so counts and shares are approximate.", "A shell's centre is the mean energy of the middle 80% of its filled states, over all its element's atoms, and its marks are the means around their 10% and 90% points. Its count includes its share of the bonds, so a formally empty shell has one too.", "Energies are from the Fermi level, and states are counted down to −17 eV. A shell may have gaps between its marks, so its centre is a mean and needn't be a level. Weight in a distant band can pull a mark far out, and the centre too.", "Densities of states are of both spins, and are converged to about 5%, except beside narrow peaks and in dips. Those at the Fermi level are averaged over about 0.1 eV, so beside a steep edge they take in its tail.", "The rest of the states lies in shells that aren't named, such as most elements' outer s, or in no orbital, as between the atoms. Most metals' empty p shells aren't projected on, so their neighbours' counts and shares take in part of that weight.", "The d shell of Sc is wide enough to take in part of the neighbours' states, so its weight in the filled states and at the Fermi level can be too high.", "The remaining notes are on the crystal's structure and ground state.", "Without a U, r²SCAN can turn an insulating sulfide or selenide with moments into a metal, as r²SCAN did GaV₄S₈ in our tests, though most such metals had no gap in HSE06 either.", "r²SCAN can give a metal moments that are too large, or that the real one lacks, and can choose the wrong order."], "caution": "The crystal's structure or ground state is in some doubt; see the notes after the results.", "values": {"filled_shells": {"Sc 3d": {"electrons_per_atom": 1.7, "centre_eV": null, "lower_mark_eV": null, "upper_mark_eV": -2.4}, "Ti 3d": {"electrons_per_atom": 2.6, "centre_eV": -2.97, "lower_mark_eV": null, "upper_mark_eV": -0.1}, "S 3p": {"electrons_per_atom": 4.9, "centre_eV": -3.79, "lower_mark_eV": -5.3, "upper_mark_eV": -2.4}}, "states_at_the_fermi_level_per_eV_per_atom": 0.15, "mean_states_per_eV_per_atom_in_ranges_from_the_fermi_level": {"−1.5 to 0 eV": 0.084, "−0.3 to 0 eV": 0.3, "0 to 0.3 eV": null, "0 to 1.5 eV": 0.38}, "shares_at_the_fermi_level_percent": {"Ti 3d": 74, "S 3p": 15, "Sc 3d": 7, "the rest": 4}, "states_at_the_fermi_level_per_eV_per_atom_of_its_element": {"Sc 3d": 0.084, "Ti 3d": 0.86, "S 3p": 0.044}}, "structure": {"cell": {"a": 6.258, "b": 3.607, "c": 6.426, "beta": 109}, "sites": [["Li", "1a", 0, 0, 0], ["Li", "1e", 0.5, 0.5, 0], ["Sc", "1f", 0, 0.5, 0.5], ["Ti", "1g", 0.5, 0, 0.5], ["S", "2m", 0.2536, 0, 0.7408], ["S", "2n", 0.2622, 0.5, 0.2649]], "relaxed_in": "r²SCAN", "starting_structure": "a calculated one from the Alexandria database"}, "ground_state": {"method": "r²SCAN", "program": "our DFT code", "energy_above_hull_meV_per_atom": 24, "magnetic_order": "ferromagnetic", "kind_of_order_is_decided_in_this_method": false}, "notes_on_the_results": {"notes": ["Part of Sc 3d lies far down, among the s bands, which pull its lower mark down to −10.8 eV, and can pull its centre too, which comes out at −4.26 eV, so neither is given as a value.", "Part of Ti 3d lies far down, among the s bands, which pull its lower mark down to −7.5 eV, so that isn't given as a value.", "No value is given for the mean density of states from 0 to 0.3 eV, since the k-mesh may be too coarse for it.", "Within 1.5 eV of the Fermi level the density of states, per eV and atom and averaged over about 0.1 eV, is highest (0.76) at +0.60 eV. It stays above half of that from +0.33 to +0.78 eV. Unaveraged, it is under 0.002, as in a gap or a very light band, from about −1.47 to −0.62 eV.", "The remaining notes are on the crystal's structure and ground state.", "The magnetic order is undecided, since the lowest states are too close to rank with confidence."]}, "run_times": {"this_property": ["Our DFT code, r²SCAN single point with density of states (8 atoms, 672 k-points, 2,178-point k-mesh for the density of states, spin-polarised): 2.2 min on 16 vCPUs (Intel Xeon)."]}}